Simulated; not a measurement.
{"formula": "BaLa2In2O7", "space_group": "P4_2/mnm", "property": "pair of antisites", "of": {"defect": "Ba and La on each other's sites", "charge": 0}, "method": {"name": "r²SCAN supercell, relaxed in a fixed cell", "program": "dft", "known_error": "It wasn't checked against measurement; in our tests larger cells changed it by up to 0.52 eV, and may change it by more where the two atoms aren't neighbours or leave their sites."}, "notes": ["Two nearby atoms of unlike elements, from among Ba, In and La, were exchanged in a supercell of 192 atoms that repeats every 11.9 Å, and all atoms were relaxed in the fixed cell.", "Only the neutral defect was calculated, though in a crystal with a gap a charged one may cost less.", "The remaining notes are on the crystal's structure and ground state.", "The gap in r²SCAN is typically 20 to 30% too narrow, by our tests."], "values": {"energy_to_exchange_two_nearby_atoms_eV": 0.99}, "structure": {"cell": {"a": 5.942, "c": 20.798}, "sites": [["Ba", "4f", 0.2421, 0.2421, 0], ["La", "8j", 0.2257, 0.2257, 0.1846], ["In", "8j", 0.2424, 0.2424, 0.3989], ["O", "4e", 0, 0, 0.0914], ["O", "4e", 0, 0, 0.3679], ["O", "4g", 0.2969, 0.7031, 0], ["O", "8h", 0, 0.5, 0.1131], ["O", "8j", 0.3136, 0.3136, 0.29]], "relaxed_in": "r²SCAN", "starting_structure": "a measured one from the Crystallography Open Database"}, "ground_state": {"method": "r²SCAN", "program": "dft", "energy_above_hull_meV_per_atom": 0, "magnetic_order": "none"}, "notes_on_the_results": {"notes": ["The cheapest pair is Ba–La (3.84 Å), whose exchange takes 0.99 eV.", "The mean distance to the atoms that were nearest to each site goes from 2.77 to 2.45 Å with La on Ba's site (4 O) and from 2.51 to 2.71 Å with Ba on La's site (6 O, which end at 2.46 to 2.81 Å).", "The crystal's gap in r²SCAN is 3.27 eV, and the swap leaves no level deep in it, and no free electrons or holes.", "A learned potential (PET-OMat) gave DFT its first guesses, and found no other low minimum by pushing the atoms around this pair, leaving aside any in which it goes back. Also relaxed: In–La (3.53 Å), 0.97 eV higher. Further pairs were relaxed only with that potential, which puts In–La (3.36 Å) and Ba–In (3.64 Å) higher, though it can misrank them."]}, "run_times": {"this_property": ["Choice of a supercell: 2 s on 16 vCPUs (AMD EPYC).", "The learned potential PET-OMat, relaxations of a supercell with an antisite pair (192 atoms, 4 defect positions): 2.2 min on 16 vCPUs (AMD EPYC).", "r²SCAN relaxation in a fixed cell, 3 runs (192 atoms, 4 k-points): from 1.9 min (6 steps) to 5.7 min (10 steps) on 16 vCPUs (Intel Xeon), summing to 12 min.", "r²SCAN single point, 6 runs: from 11 s (48 atoms, 32 k-points) to 4.6 min (192 atoms, 4 k-points, spin-polarised) on 16 vCPUs (Intel Xeon), summing to 18 min.", "r²SCAN single point (48 atoms, 16 k-points): 25 s on 4 vCPUs (Intel Xeon 6975P-C).", "Together these used 8.5 vCPU-hours.", "Its runs, timed or not, include those on the perfect crystal."]}}